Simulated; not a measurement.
{"formula": "Rb2WI2Br4", "space_group": "I4/mmm", "property": "electric field gradients and quadrupole couplings", "method": {"name": "r²SCAN+U+rVV10 (U = 3 eV on W)", "program": "dft", "known_error": "In our tests on 74 crystals, none a known magnet or with a U, 83 quadrupole couplings lay typically 10% from the measured ones, but small ones can be far off, and in four salts with nearly degenerate d orbitals Fe's Mössbauer splittings were mostly 1.6 to 3 times too large."}, "notes": ["The gradients are for atoms at rest. Vzz is the tensor's principal value of largest size. A coupling is the size of eQVzz/h, for the isotope's tabulated quadrupole moment Q (Stone, IAEA, INDC(NDS)-0833, 2021).", "Spin–orbit coupling is left out, which can move the gradients at and beside W and I. In our tests it moved some heavy elements' by next to nothing, and Bi's in Bi₂Se₃ by over half.", "We haven't compared a gradient at W with measurement, so the known error doesn't cover it.", "The gradients are those of the magnetic state, whose order, uneven filling of the orbitals or slight distortion can give a site a gradient or an asymmetry that the structure's symmetry forbids. Where it makes a site's atoms differ, the largest is given. An NQR line leaves out the hyperfine field of that order, which would split it.", "The remaining notes are on the crystal's structure and ground state.", "The magnetic orders were compared without spin–orbit coupling, which is strong on W, and can change which is lowest.", "r²SCAN+U+rVV10 can choose the wrong magnetic order, or give one to a crystal that really has none."], "caution": "The crystal's structure or ground state is in some doubt; see the notes after the results.", "structure": {"cell": {"a": 7.48, "c": 11.292}, "sites": [["Rb", "4d", 0, 0.5, 0.25], ["W", "2a", 0, 0, 0], ["I", "4e", 0, 0, 0.2478], ["Br", "8h", 0.2402, 0.2402, 0]], "relaxed_in": "r²SCAN+U+rVV10 (U = 3 eV on W)", "starting_structure": "a calculated one, made by putting other elements into a structure from the Materials Project or the Crystallography Open Database and relaxing it with the learned potential PET-OMat"}, "values": {"sites": {"Rb": {"Vzz_1e21_V_per_m2": 1.8, "asymmetry": 0.0, "isotope": "87Rb", "quadrupole_coupling_size_MHz": 5.82, "highest_NQR_line_MHz": 2.91}, "W": {"Vzz_1e21_V_per_m2": -23.8, "asymmetry": 0.0}, "I": {"Vzz_1e21_V_per_m2": 40.8, "asymmetry": 0.0, "isotope": "127I", "quadrupole_coupling_size_MHz": 678, "highest_NQR_line_MHz": 203}, "Br": {"Vzz_1e21_V_per_m2": 26.3, "asymmetry": 0.39, "Vzz_axis": "at right angles to c (towards a neighbouring W)", "isotope": "79Br", "quadrupole_coupling_size_MHz": 196, "highest_NQR_line_MHz": 101}}}, "ground_state": {"method": "r²SCAN+U+rVV10", "program": "dft", "energy_above_hull_meV_per_atom": 7, "magnetic_order": "antiferromagnetic"}, "notes_on_the_results": {"notes": ["By Löwdin's projections, Br's p orbital along the axis of Vzz holds 1.65 electrons, and the two across it 1.90 each on average. These counts move charge from anions to cations, so they compare only between sites with like neighbours, and to about 0.03 electron. In our tests such counts followed large changes of a gradient, but not always those of about 10%.", "The remaining notes are on the crystal's structure and ground state.", "The crystal's relaxation began in space group Fmmm with 9 atoms in the primitive cell, and ended within 0.03 Å of the higher symmetry of space group I4/mmm.", "The electrons with a U may settle in several states, and this is the lowest that a search found in this cell.", "The gap in r²SCAN+U+rVV10 may be too narrow, but a U on Mo or W can also open a gap in a crystal that is really a metal."]}, "run_times": {"this_property": ["r²SCAN+U+rVV10 single point with electric field gradients (18 atoms, 64 k-points, spin-polarised): 43 s on 16 vCPUs (Intel Xeon).", "r²SCAN+U+rVV10 single point (18 atoms, 64 k-points, spin-polarised): 27 s on 16 vCPUs (Intel Xeon).", "Together these used 19 vCPU-minutes."]}}